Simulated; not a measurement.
{"material": "amorphous Fe₆₈B₁₆Si₁₆", "nominal_atomic_percent": {"B": 16.0, "Fe": 68.0, "Si": 16.0}, "how_its_cells_were_made": "The learned potential PET-OMat-S 1.0 cooled 4 melts of about 100 atoms (starting temperature 2300 to 2600 K) at 62 to 73 K/ps, with its pressure corrected to DFT's, to 45% of their starting temperature, and then to 300 K in a few ps. VASP, in r²SCAN at one k-point, with collinear spin from a ferromagnetic start, then relaxed each glass's atoms and volume at 0 K. So fast a quench leaves more disorder than a real glass has, and the composition may really crystallise or unmix.", "cell": "Number 4 of 4. One cell's values scatter about the glass's.", "atoms_in_the_cell": {"B": 16, "Fe": 68, "Si": 16}, "structure": {"method": "A learned potential's quench, relaxed in r²SCAN by VASP.", "cubic_cell_side_angstrom": 10.258, "positions_angstrom": {"B": [[8.46, 6.35, 0.32], [0.99, 4.7, 3.16], [1.5, 1.86, 0.07], [5.31, 8.91, 6.72], [3.02, 2.43, 2.61], [4.72, 1.38, 9.42], [3.94, 6.11, 9.56], [1.44, 1.57, 7.27], [4.52, 2.21, 7.9], [7.94, 4.2, 5.21], [6.55, 4.15, 1.94], [1.62, 8.68, 3.18], [9.98, 5.75, 3.58], [0.1, 1.6, 3.12], [10.08, 1.74, 4.85], [8.5, 1.2, 7.85]], "Fe": [[4.96, 8.06, 0.21], [2.93, 4.51, 2.61], [2.04, 0.57, 2.52], [2.81, 6.77, 3.81], [6.94, 7.43, 6.44], [6.6, 6.4, 1.51], [4.19, 9.6, 8.54], [0.49, 10.01, 4.4], [6.07, 0.04, 0.12], [6.72, 3.12, 3.93], [1.39, 3.52, 8.54], [8.98, 3.28, 8.18], [8.44, 2.71, 2.0], [8.44, 8.79, 4.5], [8.43, 0.84, 3.83], [9.8, 5.03, 1.58], [4.99, 4.67, 0.5], [1.27, 9.76, 10.02], [4.3, 7.31, 7.85], [6.4, 1.14, 8.09], [10.16, 1.08, 1.1], [9.59, 3.56, 4.01], [8.51, 7.03, 8.34], [0.42, 7.59, 4.33], [3.13, 9.17, 4.49], [10.12, 9.2, 2.25], [9.98, 0.51, 6.51], [1.81, 2.92, 4.24], [8.84, 7.18, 2.53], [4.43, 0.54, 6.51], [3.9, 4.19, 8.49], [0.39, 3.08, 6.33], [9.75, 8.32, 6.41], [0.16, 1.36, 8.79], [0.02, 5.6, 9.53], [7.77, 4.39, 0.19], [1.13, 2.99, 1.9], [8.8, 6.21, 5.26], [8.9, 9.65, 8.94], [6.35, 6.21, 9.25], [4.91, 2.92, 2.38], [6.85, 8.93, 2.43], [2.98, 2.94, 6.48], [5.54, 3.17, 6.39], [6.45, 1.13, 2.44], [6.37, 3.56, 8.63], [5.86, 9.31, 4.67], [3.57, 5.33, 5.97], [1.22, 5.3, 5.2], [7.59, 8.19, 0.26], [8.24, 2.31, 6.03], [2.84, 8.64, 1.66], [5.15, 5.38, 3.08], [2.42, 7.54, 9.82], [3.31, 2.71, 0.51], [2.77, 1.41, 8.72], [7.54, 9.89, 6.57], [7.77, 4.94, 7.15], [7.87, 5.07, 3.22], [6.22, 5.26, 5.16], [2.18, 4.9, 0.19], [2.22, 5.84, 7.94], [4.14, 1.41, 4.18], [1.87, 9.6, 7.35], [10.0, 7.8, 0.32], [8.11, 1.73, 9.85], [1.22, 6.78, 1.97], [4.81, 7.79, 2.95]], "Si": [[4.7, 7.3, 5.37], [3.49, 0.21, 0.38], [2.2, 0.88, 5.48], [2.1, 7.45, 6.11], [0.57, 7.85, 8.42], [9.97, 3.25, 0.05], [8.21, 0.02, 1.19], [4.28, 3.71, 4.48], [5.49, 5.41, 7.27], [3.64, 6.43, 1.44], [4.61, 10.02, 2.54], [10.14, 5.33, 7.18], [6.35, 1.23, 5.19], [6.84, 7.11, 3.94], [6.05, 2.48, 0.46], [6.46, 8.67, 8.53]]}}, "density": {"method": "The volume that VASP's r²SCAN gave after the learned potential's quench.", "known_error": "Against 31 measured amorphous metals it was 3% high on average, and its root-mean-square error in a change was 9%.", "g_per_cm3": 6.8}}